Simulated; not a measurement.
{"series": "About 12 foreign atoms per nm² between two crystals of Al3Sc(111)", "what_changes": "their element", "about": "These values are gathered from the members' own records, and the series may have further members that aren't given here. A pair of members is compared in the methods that have both. The methods disagree on it if two put it in opposite orders, each by more than any stated margin, and it's otherwise too close to tell if one is within that margin. Signs are counted likewise. A percentage is null where the mean size is within the margin. Agreement between methods doesn't show that they're right.", "quantities": [{"quantity": "the specific resistance at 300 K, in fΩ m²", "methods_and_checks": ["Landauer transmission at zero bias between perfect leads, by plane-wave DFT, with every method on one structure. The value is 1/G − (1/G₁ + 1/G₂)/2, where G₁ and G₂ are the ballistic conductances of the two leads alone. A join with foreign atoms is in the lowest form that was found with the conductors' faces free to rearrange, and not as a process would leave it. Leads of one conductor are aligned or twinned, so their clean join has no ordinary grain boundary and little or no resistance, whereas two conductors' has its own. Its values can differ twofold between nearly tied forms, or between repeats. This method missed its lab check. On sharp joins of 27 pairs of elemental metals, the main method differed from the resistances measured in cold, mostly sputtered multilayers by a factor of 1.8 on average, with 16 too high, and several off by over threefold. A magnet counted by a quarter of the sum of its two spins' resistances. Without the 4 pairs that mix most in those samples the mean factor was 1.6. Where two pairs' measurements differ by over 75%, it ordered them rightly 83% of the time. Through a layer of h-BN it was many orders of magnitude under the one measurement, whose transferred sheet may not have been in clean contact. We found no usable measurement for a conducting liner, a residue or a compound's join."], "members": [{"member": "C", "note": "It has 11.5 per nm². From the bottom up, the repeat's layers of atoms around the C are 9 Al + 3 Sc / 9 Al + 3 Sc / 3 C / 9 Al + 3 Sc + 1 C (over 0.8 Å) / 5 C + 1 Al (over 0.7 Å) / 8 Al + 3 Sc / 1 C / 9 Al + 3 Sc / 9 Al + 3 Sc, with 2.4, 1.3, 1.3, 1.4, 1.2, 1.2, 1.2 and 2.4 Å between their mean heights. The plane there that the fewest bonds between the leads' atoms cross has 67% as many as in the lower crystal, counting a bond as fading from 2.98 to 3.32 Å. Other forms, in r²SCAN: 3.16 (0.01 J/m² higher) and 2.22 (0.01 J/m² higher).", "r²SCAN": 2.96, "PBEsol": 2.84, "LAK": 3.01}, {"member": "Cl", "note": "It has 11.5 per nm². From the bottom up, the repeat's layers of atoms around the Cl are 10 Al + 2 Sc / 5 Cl + 2 Sc (over 0.9 Å) / 5 Cl + 2 Sc (over 0.8 Å) / 1 Al / 10 Al + 1 Sc, with 2.9, 2.7, 2.1 and 0.9 Å between their mean heights. One plane there is crossed by no bond of under 3.32 Å between the leads' atoms. Other forms, in r²SCAN: 1.8e+03 (0.03 J/m² higher) and 1.33e+03 (0.03 J/m² higher).", "r²SCAN": 83.3, "PBEsol": 66.7, "LAK": 101.0}, {"member": "F", "note": "It has 11.5 per nm². From the bottom up, the repeat's layers of atoms around the F are 9 Al + 3 Sc / 10 F + 9 Al + 3 Sc (over 2.5 Å) / 9 Al + 3 Sc, with 3.5 and 3.4 Å between their mean heights. The plane there that the fewest bonds between the leads' atoms cross has 26% as many as in the lower crystal, counting a bond as fading from 2.98 to 3.32 Å. Other forms, in r²SCAN: 3.53 (0.01 J/m² higher) and 3.55 (0.01 J/m² higher).", "r²SCAN": 3.57, "PBEsol": 3.43, "LAK": 3.66}, {"member": "N", "note": "It has 11.5 per nm². From the bottom up, the repeat's layers of atoms around the N are 9 Al + 3 Sc / 9 Al + 3 Sc / 9 N / 9 Al + 3 Sc / 1 N / 9 Al + 3 Sc / 9 Al + 3 Sc, with 2.4, 1.3, 1.3, 1.1, 1.3 and 2.4 Å between their mean heights. The plane there that the fewest bonds between the leads' atoms cross has 62% as many as in the lower crystal, counting a bond as fading from 2.98 to 3.32 Å. Other forms, in r²SCAN: 2.23 (0.03 J/m² higher) and 2.49 (0.10 J/m² higher).", "r²SCAN": 3.1, "PBEsol": 2.97, "LAK": 3.17}], "agreement": {"margin": 0.02, "all methods": {"on_each_member's_sign": {"agree": 4, "disagree": 0}, "on_each_pair's_order": {"agree": 6, "disagree": 0}}, "PBEsol against r²SCAN": {"on_each_member's_sign": {"agree": 4, "disagree": 0}, "on_each_pair's_order": {"agree": 6, "disagree": 0}, "mean_difference": -4.25, "mean_absolute_difference_as_percent_of_the_mean_size": 18.3, "mean_absolute_difference_in_changes_between_members_as_percent_of_their_mean_size": 20.5}, "LAK against r²SCAN": {"on_each_member's_sign": {"agree": 4, "disagree": 0}, "on_each_pair's_order": {"agree": 6, "disagree": 0}, "mean_difference": 4.48, "mean_absolute_difference_as_percent_of_the_mean_size": 19.3, "mean_absolute_difference_in_changes_between_members_as_percent_of_their_mean_size": 21.9}}}, {"quantity": "the least work of separation that was found, with the foreign atoms free to take either face, in J/m²", "methods_and_checks": ["Plane-wave DFT, at 0 K, with the other methods as single points. A join with foreign atoms is in the lowest form that was found with the conductors' faces free to rearrange, and not as a process would leave it. Leads of one conductor are aligned or twinned, so their clean join has no ordinary grain boundary and little or no resistance, whereas two conductors' has its own. Its values can differ twofold between nearly tied forms, or between repeats. The work of separation is the least that was found for a cut at the join, with the foreign atoms free to take any place on either face, so a fast crack may need more. The leads' atoms only relax after each such move, though that can rebuild a face. None comes from or goes to the bulk on parting, so the faces keep any vacancies of the join. Works of adhesion missed our lab check, on 12 similar pairs, nearly all with Cu. Clean cells at 0 K differed from the measurements, most of which were made hot, by 99% of their size on average (10 too high)."], "members": [{"member": "C", "note": "It has 11.5 per nm². From the bottom up, the repeat's layers of atoms around the C are 9 Al + 3 Sc / 9 Al + 3 Sc / 3 C / 9 Al + 3 Sc + 1 C (over 0.8 Å) / 5 C + 1 Al (over 0.7 Å) / 8 Al + 3 Sc / 1 C / 9 Al + 3 Sc / 9 Al + 3 Sc, with 2.4, 1.3, 1.3, 1.4, 1.2, 1.2, 1.2 and 2.4 Å between their mean heights. The plane there that the fewest bonds between the leads' atoms cross has 67% as many as in the lower crystal, counting a bond as fading from 2.98 to 3.32 Å.", "r²SCAN": 2.33, "PBEsol": 2.46, "RPBE": 1.95}, {"member": "Cl", "note": "It has 11.5 per nm². From the bottom up, the repeat's layers of atoms around the Cl are 10 Al + 2 Sc / 5 Cl + 2 Sc (over 0.9 Å) / 5 Cl + 2 Sc (over 0.8 Å) / 1 Al / 10 Al + 1 Sc, with 2.9, 2.7, 2.1 and 0.9 Å between their mean heights. One plane there is crossed by no bond of under 3.32 Å between the leads' atoms. On parting, 3 Sc of the leads moved by over 1 Å (up to 3.6), and the work includes whatever that rebuilding gains. A small or negative work, as in r²SCAN and RPBE, is unsure, since these methods have no long-range dispersion and only r²SCAN relaxed the gap. A negative one can mean that the rearranged halves lie lower, or that the faces repel at that gap in that method.", "r²SCAN": 0.13, "PBEsol": 0.15, "RPBE": -0.09}, {"member": "F", "note": "It has 11.5 per nm². From the bottom up, the repeat's layers of atoms around the F are 9 Al + 3 Sc / 10 F + 9 Al + 3 Sc (over 2.5 Å) / 9 Al + 3 Sc, with 3.5 and 3.4 Å between their mean heights. The plane there that the fewest bonds between the leads' atoms cross has 26% as many as in the lower crystal, counting a bond as fading from 2.98 to 3.32 Å. On parting, 7 Al + 3 Sc of the leads moved by over 1 Å (up to 4.4), and the work includes whatever that rebuilding gains.", "r²SCAN": 0.91, "PBEsol": 0.9, "RPBE": 0.48}, {"member": "N", "note": "It has 11.5 per nm². From the bottom up, the repeat's layers of atoms around the N are 9 Al + 3 Sc / 9 Al + 3 Sc / 9 N / 9 Al + 3 Sc / 1 N / 9 Al + 3 Sc / 9 Al + 3 Sc, with 2.4, 1.3, 1.3, 1.1, 1.3 and 2.4 Å between their mean heights. The plane there that the fewest bonds between the leads' atoms cross has 62% as many as in the lower crystal, counting a bond as fading from 2.98 to 3.32 Å. On parting, 1 Al of the leads moved by over 1 Å (up to 1.8), and the work includes whatever that rebuilding gains.", "r²SCAN": 2.34, "PBEsol": 2.57, "RPBE": 1.89}], "agreement": {"margin": 0.05, "all methods": {"on_each_member's_sign": {"agree": 3, "disagree": 1}, "on_each_pair's_order": {"agree": 5, "disagree": 1}}, "PBEsol against r²SCAN": {"on_each_member's_sign": {"agree": 4, "disagree": 0}, "on_each_pair's_order": {"agree": 5, "disagree": 0, "too_close_to_tell": 1}, "mean_difference": 0.0925, "mean_absolute_difference_as_percent_of_the_mean_size": 6.8, "mean_absolute_difference_in_changes_between_members_as_percent_of_their_mean_size": 10.3}, "RPBE against r²SCAN": {"on_each_member's_sign": {"agree": 3, "disagree": 1}, "on_each_pair's_order": {"agree": 5, "disagree": 0, "too_close_to_tell": 1}, "mean_difference": -0.37, "mean_absolute_difference_as_percent_of_the_mean_size": 25.9, "mean_absolute_difference_in_changes_between_members_as_percent_of_their_mean_size": 9.2}}}]}